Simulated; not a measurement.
{"material": "amorphous Hf₆₄Ti₃₆ oxide", "family": "amorphous high-κ oxides", "design": {"base": "Hf", "second": "Ti", "second_percent": 36, "third": null, "third_percent": 0, "fourth": null, "fourth_percent": 0, "nitrogen": 0}, "nominal_atomic_percent": {"Hf": 21.33, "O": 66.67, "Ti": 12.0}, "method": "One cell of this glass, which learned potentials quenched from the melt and DFT then relaxed. One cell's values scatter about the glass's. Springs kept the hot anions from pairing. So fast a quench leaves more disorder than a real glass has, and the composition may really crystallise or unmix. VASP then calculated the cells in r²SCAN+rVV10 at one k-point, without spin. A learned potential proposes how the ions follow a strain or a field, and directions in which it slides are pinned. That can leave one cell's modulus a fifth too high. The moduli are Voigt's averages, an upper bound. Neighbours are counted within 1.32 times the cation's usual distance to its three nearest anions, and their means are over the cations. The mean bond length averages each kind of bond's median. The formation energy is from the elements' crystals and molecules, with no correction. The electrons' responses are plain r²SCAN's. The spectrum is of independent electrons on a finer mesh, with the empty bands raised by HSE06's shift. Tauc's line is fitted where α is 30,000 to 200,000 per cm, and no gap is given where it ends well below the cells' lowest transitions. The index is at 633 nm, from ε∞ in a finite field, with that spectrum's dispersion.", "check_against_measurements": {"summary": "Against measurements on dense films and bulk glasses of oxides and oxynitrides, this method's mean error, and its root-mean-square error in a change, were: density 1% low and 5% (45 cases); Young's modulus 18% low and 21% (29 cases); index 1% high and 3% (34 cases); dielectric constant κ 3% low and 37% (76 cases); Tauc gap 13% low and 23% (31 cases, and 1 with no value). Over amorphous materials of all sorts, they were 1% high and 2% for 50 bond lengths, and 1% high and 13% for 53 coordination numbers. No formation energy or thermal conductivity was compared.", "properties": {"density": {"bar": "met", "least_change_taken_as_resolved": "12%"}, "Young's modulus": {"bar": "missed, with an error in a change of 21% (23% among films), against a bar of 11% and 64% for predicting no change", "least_change_taken_as_resolved": "26%"}, "refractive index": {"bar": "missed, with an error in a change of 4.1% among films, against a bar of 3.5% and 19% for predicting no change", "least_change_taken_as_resolved": "7%"}, "dielectric constant κ": {"bar": "missed, with an error in a change of 37% (45% among films), against a bar of 15% and 90% for predicting no change", "least_change_taken_as_resolved": "57%"}, "Tauc gap": {"bar": "missed, with an error in a change of 23%, against a bar of 9% and 39% for predicting no change", "least_change_taken_as_resolved": "26%"}, "mean bond length": {"bar": "missed, with an error in a change of 2.7% among films, against a bar of 2% and 22% for predicting no change", "least_change_taken_as_resolved": "4%"}, "mean coordination number": {"bar": "missed, with an error in a change of 13% (15% among films), against a bar of 10% and 69% for predicting no change", "least_change_taken_as_resolved": "17%"}}}, "atoms_in_the_cell": {"Hf": 22, "O": 68, "Ti": 12}, "density_g_per_cm3": 7.993, "youngs_modulus_gpa": 176.408, "mean_coordination": 6.5, "mean_bond_length_angstrom": 2.067, "formation_energy_ev_per_atom": -3.593, "static_dielectric_constant": 26.654, "refractive_index": 2.257, "tauc_gap_ev": 4.18, "bulk_modulus_gpa": 144.459, "shear_modulus_gpa": 68.034, "electronic_dielectric_constant": 4.884, "hse06_gap_between_levels_at_gamma_ev": 4.012, "failures": [], "structure_from_the_learned_potential": {"cubic_cell_side_angstrom": 10.576, "positions_angstrom": {"Hf": [[0.459, 6.048, 7.777], [3.552, 6.518, 7.715], [10.396, 5.24, 0.361], [7.659, 1.315, 5.902], [1.392, 2.518, 2.714], [5.631, 4.181, 7.076], [8.65, 3.688, 8.284], [6.143, 0.903, 1.563], [3.501, 1.647, 7.788], [2.06, 9.214, 6.683], [8.676, 3.53, 2.968], [5.415, 9.364, 6.635], [9.522, 1.914, 0.379], [3.389, 5.489, 1.806], [9.059, 8.844, 0.066], [7.412, 6.592, 8.405], [6.652, 5.48, 0.791], [4.677, 6.568, 4.559], [2.259, 3.993, 5.799], [1.68, 7.752, 0.174], [8.82, 8.865, 6.65], [4.998, 8.573, 10.335]], "O": [[1.975, 8.776, 1.968], [7.888, 7.743, 4.033], [4.151, 4.62, 3.517], [9.383, 1.969, 7.0], [7.435, 10.418, 7.465], [6.068, 4.975, 5.13], [7.293, 4.622, 9.742], [0.081, 6.604, 3.619], [8.708, 10.317, 5.085], [8.651, 5.394, 1.538], [5.064, 9.492, 1.714], [10.095, 3.586, 9.769], [4.614, 8.456, 8.403], [9.771, 7.131, 6.44], [5.371, 5.865, 8.182], [7.593, 2.745, 4.497], [4.806, 4.587, 0.571], [5.066, 0.438, 8.193], [7.536, 4.995, 7.18], [5.825, 2.02, 10.39], [6.867, 2.536, 7.435], [3.014, 6.876, 3.494], [6.674, 10.127, 10.329], [6.707, 4.196, 2.471], [9.276, 10.572, 1.037], [2.62, 2.345, 4.288], [5.595, 6.758, 2.538], [3.083, 9.595, 10.468], [8.22, 1.883, 9.45], [5.851, 0.482, 5.476], [10.376, 3.473, 1.659], [1.5, 6.0, 1.499], [0.512, 9.287, 10.094], [7.285, 10.273, 2.829], [7.882, 2.166, 1.59], [1.843, 7.72, 8.011], [2.643, 3.56, 1.464], [9.317, 5.825, 8.973], [8.666, 8.389, 8.726], [6.474, 7.173, 10.181], [10.154, 7.333, 0.805], [4.281, 2.744, 6.074], [0.044, 9.977, 6.95], [10.047, 8.901, 3.013], [3.673, 7.069, 0.273], [0.61, 3.894, 4.301], [3.532, 0.015, 6.193], [10.108, 4.455, 6.824], [7.843, 7.989, 1.557], [5.508, 8.497, 4.569], [1.163, 6.087, 9.693], [2.766, 1.866, 9.726], [3.361, 10.506, 3.605], [8.732, 5.265, 4.043], [3.781, 7.859, 6.161], [0.106, 1.119, 9.386], [6.93, 7.931, 6.838], [4.118, 1.275, 1.292], [5.332, 1.885, 3.376], [1.369, 5.899, 5.725], [2.079, 0.104, 8.175], [4.443, 3.284, 8.648], [1.66, 2.327, 6.91], [2.225, 4.903, 7.78], [1.41, 8.921, 4.875], [1.544, 0.89, 1.35], [10.047, 1.524, 3.212], [3.913, 5.313, 6.09]], "Ti": [[9.007, 7.019, 2.813], [6.7, 0.878, 8.982], [10.241, 5.349, 5.114], [5.736, 3.701, 3.859], [4.141, 1.175, 4.692], [1.392, 7.883, 3.476], [0.314, 1.148, 7.552], [6.505, 8.443, 2.998], [1.664, 0.257, 10.077], [9.181, 10.437, 3.148], [3.247, 10.288, 1.854], [4.149, 2.858, 10.553]]}}, "structure_relaxed_by_dft": {"cubic_cell_side_angstrom": 10.511, "positions_angstrom": {"Hf": [[0.439, 6.062, 7.826], [3.547, 6.436, 7.717], [10.398, 5.181, 0.448], [7.578, 1.282, 5.844], [1.494, 2.379, 2.762], [5.631, 4.111, 7.034], [8.665, 3.582, 8.302], [6.199, 0.974, 1.532], [3.485, 1.62, 7.696], [2.062, 9.089, 6.582], [8.782, 3.553, 3.028], [5.376, 9.329, 6.6], [9.682, 1.832, 0.468], [3.424, 5.462, 1.778], [8.969, 8.736, 0.028], [7.424, 6.517, 8.296], [6.675, 5.432, 0.782], [4.663, 6.474, 4.583], [1.935, 4.07, 5.881], [1.676, 7.725, 0.186], [8.675, 8.79, 6.491], [5.016, 8.542, 10.269]], "O": [[2.008, 8.754, 1.979], [7.868, 7.854, 4.123], [4.284, 4.652, 3.424], [9.302, 1.923, 6.924], [7.346, 10.289, 7.351], [6.041, 4.958, 5.143], [7.285, 4.546, 9.675], [0.008, 6.495, 3.642], [8.673, 10.295, 5.019], [8.662, 5.328, 1.582], [4.958, 9.446, 1.845], [10.086, 3.524, 9.784], [4.569, 8.385, 8.374], [9.508, 6.957, 6.467], [5.399, 5.818, 8.09], [7.575, 2.738, 4.479], [4.826, 4.577, 0.529], [5.021, 0.402, 8.109], [7.584, 4.866, 7.12], [5.86, 2.088, 10.276], [6.838, 2.451, 7.473], [3.025, 6.79, 3.487], [6.575, 10.084, 10.325], [6.733, 4.136, 2.428], [9.174, 10.432, 1.032], [2.637, 2.782, 4.374], [5.616, 6.748, 2.526], [3.082, 9.572, 10.414], [8.258, 1.748, 9.455], [5.788, 0.465, 5.351], [10.453, 3.431, 1.719], [1.51, 6.027, 1.597], [0.486, 9.216, 9.997], [7.223, 10.241, 2.808], [7.986, 2.157, 1.635], [1.84, 7.666, 8.002], [2.691, 3.516, 1.447], [9.288, 5.774, 9.012], [8.624, 8.324, 8.599], [6.511, 7.142, 10.087], [10.099, 7.282, 0.805], [4.437, 2.606, 6.034], [0.04, 9.787, 6.82], [10.016, 8.79, 2.985], [3.686, 7.042, 0.284], [0.204, 3.839, 4.337], [3.472, 0.008, 5.992], [10.203, 4.363, 6.894], [7.78, 7.931, 1.586], [5.408, 8.46, 4.555], [1.227, 6.017, 9.71], [2.745, 1.852, 9.606], [2.783, 0.601, 3.345], [8.494, 5.341, 4.066], [3.747, 7.758, 6.15], [0.092, 1.081, 9.198], [6.819, 7.834, 6.762], [4.142, 1.244, 1.148], [5.262, 1.889, 3.297], [1.215, 5.97, 5.718], [2.096, 0.039, 8.044], [4.39, 3.287, 8.551], [1.635, 2.243, 6.84], [2.163, 4.888, 7.802], [1.479, 8.819, 4.749], [1.285, 1.02, 1.103], [10.108, 1.416, 3.188], [3.794, 5.2, 6.064]], "Ti": [[8.911, 7.019, 2.849], [6.679, 0.963, 8.933], [9.937, 5.392, 5.19], [5.787, 3.676, 3.826], [4.066, 1.31, 4.663], [1.393, 7.712, 3.409], [0.288, 1.046, 7.397], [6.427, 8.434, 3.036], [1.639, 0.249, 9.921], [9.152, 10.336, 3.087], [3.258, 10.228, 1.813], [4.099, 2.851, 10.464]]}}, "run_times": ["melt and quench on the learned potential PET-MAD-S 1.6 (with VASP's single points, to correct its pressure), 5 runs (99 to 102 atoms): 3,568 to 11,456 s each on 4 vCPUs (AMD EPYC, Intel Xeon).", "r²SCAN+rVV10 relaxation in VASP, 6 runs (99 to 102 atoms): 411 to 2,823 s each on 16 vCPUs (AMD EPYC, Intel Xeon).", "r²SCAN response to a field in VASP, 4 runs (99 to 102 atoms): 1,537 to 2,016 s each on 16 vCPUs (AMD EPYC).", "r²SCAN+rVV10 force constants in VASP, 4 runs (99 to 102 atoms): 817 to 1,241 s each on 16 vCPUs (AMD EPYC).", "r²SCAN+rVV10 elastic constants in VASP, 6 runs (99 to 102 atoms): 1,079 to 3,693 s each on 16 vCPUs (AMD EPYC, Intel Xeon).", "HSE06 levels in VASP, 4 runs (99 to 102 atoms): 197 to 320 s each on 16 vCPUs (AMD EPYC, Intel Xeon).", "r²SCAN optical spectrum in VASP, 4 runs (99 to 102 atoms): 636 to 995 s each on 16 vCPUs (AMD EPYC, Intel Xeon).", "melt and quench on the learned potential PET-MAD-S 1.6 (99 atoms): 4,744 s on 4 vCPUs (Intel Xeon)."]}